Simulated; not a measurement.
{"formula": "LaRh2B2C", "space_group": "I4/mmm", "property": "Raman spectrum", "method": {"name": "harmonic modes at Γ, from force constants by perturbation theory in r²SCAN", "program": "The DFT code, with our own scripts for the modes and their symmetries", "known_error": "In our tests on 8 metals, half of 23 measured Raman lines were met within 2.1%, but three were 13 to 15% off."}, "notes": ["Only a few kinds of bond are examined in naming a mode's motion, so it may also stretch others.", "The lines' areas aren't calculated.", "The k-points can move a metal's low modes far: in our tests a denser mesh raised one by half in one metal, and made a large imaginary one real in another."], "caution": "Some of these results are doubtful; see the notes after them.", "values": {"lines_allowed_by_symmetry": 4, "strongest_line_cm-1": null, "strongest_line_percent_of_area": null, "strongest_line_efficiency_1e-9_per_cm_per_sr": null, "total_efficiency_1e-9_per_cm_per_sr": null, "lines": [{"frequency_cm-1": 163, "symmetry": "B1g", "kinetic_energy_and_motion": "Rh 100%"}, {"frequency_cm-1": 215, "symmetry": "Eg", "kinetic_energy_and_motion": "Rh 95%"}, {"frequency_cm-1": 410, "symmetry": "Eg", "kinetic_energy_and_motion": "B 95%; turns B₂C groups"}, {"frequency_cm-1": 837, "symmetry": "A1g", "kinetic_energy_and_motion": "B 100%; stretches B–C symmetrically"}], "optical_modes_by_where_symmetry_allows_them": {"Raman": "A1g + B1g + 2Eg", "infrared": "3A2u + 3Eu"}}, "structure": {"cell": {"a": 3.885, "c": 10.307}, "sites": [["La", "2a", 0, 0, 0], ["Rh", "4d", 0, 0.5, 0.25], ["B", "4e", 0, 0, 0.3544], ["C", "2b", 0, 0, 0.5]], "relaxed_in": "r²SCAN", "starting_structure": "a calculated one from the Materials Project"}, "ground_state": {"method": "r²SCAN", "program": "dft", "energy_above_hull_meV_per_atom": 0, "magnetic_order": "none"}, "notes_on_the_results": {"notes": ["In r²SCAN the crystal has no gap, so any laser would be in resonance.", "A separate calculation of its harmonic spectrum, by frozen waves, found no imaginary mode at its own wavevectors."]}, "run_times": {"this_property": ["r²SCAN DFPT Γ-point phonons with their ground state (6 atoms, 1,125 k-points): 2.1 min on 16 vCPUs (AMD EPYC)."]}}